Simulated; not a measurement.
{"formula": "V2RuGa", "space_group": "F-43m", "property": "optical response and colour of a metal", "method": {"name": "r²SCAN", "program": "dft", "known_error": "In our tests on 21 metals, its reflectance near 633 nm missed the measured one by 4 percentage points in the median, but by 19 to 28 in copper, TiN and AuAl₂, and in an earlier test by 38 in VN."}, "notes": ["The spectrum is that of independent particles, without local fields or spin–orbit coupling. The free electrons' damping isn't calculated, but taken as 0.1 eV. The transitions between bands are smeared by 0.1 eV, and their lifetimes, which would smooth peaks and dips, are left out.", "A reflectance is a flat surface's at normal incidence, and the colour is that of its mirror reflection in daylight. They and ε are means over polarisations. The film is free-standing and has that mean ε, and the sunlight is AM1.5G. The sphere is far smaller than the wavelength, and a value for a range is a mean over photon energy.", "These are the figures of the magnetic order that is given, and can change much with that order. The plasma energy and colour can be far off if the moments are false.", "The lowest plasmon is taken as the first energy at which ε₁ rises through zero with an ε₂ under 2, or under 5 if that zero is sharp. The strongest peak of energy loss can lie far higher. Over 8 eV ε₁ often grazes zero, so the plasmon can be many eV wide, and another zero could have counted. Its energy hasn't been tested against measurement.", "The remaining notes are on the crystal's structure and ground state.", "r²SCAN can give a metal moments that are too large, or that the real one lacks, and can choose the wrong order.", "r²SCAN's large moments on V made several metals' volumes over 5% too large in our tests."], "values": {"unscreened_plasma_energy_of_free_electrons_eV": 2.65, "lowest_plasmon_eV": 15.96, "interband_onset_eV": null, "reflectance_percent": {"450 nm": 61, "550 nm": 60, "633 nm": 58, "650 nm": 58}, "permittivity_at_633_nm": {"ε1": 23, "ε2": 35}, "interband_ε2": {"0.5 eV": 1.8, "0.75 eV": 1.0, "1 eV": 5.0, "1.25 eV": 26, "1.5 eV": 33, "2 eV": 37, "3 eV": 26, "5 eV": 9.1}, "colour_CIELAB": {"L*": 82, "a*": 0, "b*": -1, "C*": 1}, "sunlight_absorbed_by_an_opaque_piece_percent": 43, "daylight_through_a_10_nm_film_percent": 10, "absorption_of_a_small_sphere_in_water_um2_per_um3": {"400 to 700 nm": 7.3, "700 to 1350 nm": 1.7}, "mean_interband_ε2_from_800_to_2500_nm": 14}, "structure": {"cell": {"a": 6.029}, "sites": [["V", "4a", 0, 0, 0], ["V", "4c", 0.25, 0.25, 0.25], ["Ru", "4b", 0.5, 0.5, 0.5], ["Ga", "4d", 0.75, 0.75, 0.75]], "relaxed_in": "r²SCAN", "starting_structure": "a calculated one from the Open Quantum Materials Database"}, "ground_state": {"method": "r²SCAN", "program": "dft", "energy_above_hull_meV_per_atom": 13, "magnetic_order": "ferromagnetic"}, "notes_on_the_results": {"notes": ["The mean ε₁ first rises through zero at 0.46 eV, but with an ε₂ of 8.7 that is too damped to count as a plasmon. The lowest zero that is sharp, or has little loss, is the plasmon at 15.96 eV.", "Up to 8 eV, the mean ε₂ of the transitions between bands has a local peak of 39 at 2.1 eV. It is already over 1 at 0.3 eV, the lowest energy that is looked at, so no onset is given. A clear window, in which it stays under 1 just above the plasmon, is looked for only where the plasmon lies under 5 eV.", "The absorption of a small sphere of it in water has no strong, clear peak between 0.5 and 5 eV, but rises to 58 μm² per μm³ by 5 eV. The sphere's plasmon needs ε₁ near −3.5 and a small ε₂."]}, "run_times": {"this_property": ["r²SCAN single point with independent-particle optics (4 atoms, 16×16×16 k-mesh, 62 bands, k·p interpolation between the k-points, spin-polarised): 84 s on 4 vCPUs (Intel Xeon)."]}}